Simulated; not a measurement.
{"formula": "SnGeO4", "space_group": "Cmmm", "property": "shifts of the vibrations at Γ with pressure", "method": {"name": "harmonic modes at Γ, from force constants by perturbation theory in r²SCAN, in cells with 2% less and more volume, with the shape and atoms relaxed", "program": "The DFT code, with our own scripts for the modes and their slopes", "known_error": "In our tests on 14 insulators without moments, half of 62 measured slopes, all under 10 cm⁻¹ per GPa, were met within 0.4, and nine in ten within 1.1."}, "notes": ["A Grüneisen parameter is −d ln ν/d ln V, and a slope is that times the frequency over the bulk modulus, both at zero pressure and 0 K.", "In our tests, two codes' Grüneisen parameters differed by up to 0.15 for lines above 170 cm⁻¹, and mostly by up to 0.4 for those from 90 to 150, and none under 90 was compared. For a line near 90 cm⁻¹ that pressure softens fast, they were −5.9 and −4.4.", "Polar modes are taken at their transverse frequencies.", "The values leave out spin–orbit coupling.", "The remaining notes are on the crystal's structure and ground state.", "The gap of an oxide of Zn, Cd, In or tetravalent Sn in r²SCAN is often half the real one."], "structure": {"cell": {"a": 6.428, "b": 6.545, "c": 3.043}, "sites": [["Sn", "2a", 0, 0, 0], ["Ge", "2c", 0.5, 0, 0.5], ["O", "4h", 0.2084, 0, 0.5], ["O", "4i", 0, 0.3166, 0]], "relaxed_in": "r²SCAN", "starting_structure": "a calculated one from the Open Quantum Materials Database"}, "values": {"highest_mode_slope_cm-1_per_GPa": 5.8, "highest_mode_gruneisen_parameter": 1.61, "least_gruneisen_parameter_of_modes_from_50_cm-1": -4.8, "modes": [{"frequency_cm-1": 133, "symmetry": "B1g", "allowed_in": "Raman", "gruneisen_parameter": -4.8, "slope_cm-1_per_GPa": -2.8, "kinetic_energy_and_motion": "O 100%"}, {"frequency_cm-1": 172, "symmetry": "B1u", "allowed_in": "infrared", "gruneisen_parameter": 0.82, "slope_cm-1_per_GPa": 0.6, "kinetic_energy_and_motion": "Ge 58%, Sn 36%"}, {"frequency_cm-1": 246, "symmetry": "B2u", "allowed_in": "infrared", "gruneisen_parameter": 0.52, "slope_cm-1_per_GPa": 0.6, "kinetic_energy_and_motion": "O 77%, Sn 23%"}, {"frequency_cm-1": 282, "symmetry": "B3u", "allowed_in": "infrared", "gruneisen_parameter": 0.3, "slope_cm-1_per_GPa": 0.4, "kinetic_energy_and_motion": "O 58%, Sn 37%"}, {"frequency_cm-1": 326, "symmetry": "B2u", "allowed_in": "infrared", "gruneisen_parameter": 1.28, "slope_cm-1_per_GPa": 1.9, "kinetic_energy_and_motion": "Ge 62%, Sn 29%"}, {"frequency_cm-1": 362, "symmetry": "B3u", "allowed_in": "infrared", "gruneisen_parameter": 1.94, "slope_cm-1_per_GPa": 3.1, "kinetic_energy_and_motion": "Ge 66%, O 24%"}, {"frequency_cm-1": 402, "symmetry": "B3g", "allowed_in": "Raman", "gruneisen_parameter": 1.84, "slope_cm-1_per_GPa": 3.3, "kinetic_energy_and_motion": "O 100%; stretches Ge–O"}, {"frequency_cm-1": 418, "symmetry": "B1u", "allowed_in": "infrared", "gruneisen_parameter": 1.73, "slope_cm-1_per_GPa": 3.2, "kinetic_energy_and_motion": "O 78%; stretches Ge–O"}, {"frequency_cm-1": 423, "symmetry": "B1g", "allowed_in": "Raman", "gruneisen_parameter": 0.78, "slope_cm-1_per_GPa": 1.5, "kinetic_energy_and_motion": "O 100%"}, {"frequency_cm-1": 541, "symmetry": "B2g", "allowed_in": "Raman", "gruneisen_parameter": 1.21, "slope_cm-1_per_GPa": 2.9, "kinetic_energy_and_motion": "O 100%"}, {"frequency_cm-1": 581, "symmetry": "B2u", "allowed_in": "infrared", "gruneisen_parameter": 2.19, "slope_cm-1_per_GPa": 5.6, "kinetic_energy_and_motion": "O 90%; stretches Ge–O"}, {"frequency_cm-1": 608, "symmetry": "B1u", "allowed_in": "infrared", "gruneisen_parameter": 1.27, "slope_cm-1_per_GPa": 3.4, "kinetic_energy_and_motion": "O 92%"}, {"frequency_cm-1": 655, "symmetry": "Ag", "allowed_in": "Raman", "gruneisen_parameter": 1.7, "slope_cm-1_per_GPa": 4.9, "kinetic_energy_and_motion": "O 100%; stretches Ge–O"}, {"frequency_cm-1": 658, "symmetry": "B3u", "allowed_in": "infrared", "gruneisen_parameter": 2.09, "slope_cm-1_per_GPa": 6.1, "kinetic_energy_and_motion": "O 93%; stretches Ge–O"}, {"frequency_cm-1": 808, "symmetry": "Ag", "allowed_in": "Raman", "gruneisen_parameter": 1.61, "slope_cm-1_per_GPa": 5.8, "kinetic_energy_and_motion": "O 100%; stretches Ge–O"}], "bulk_modulus_GPa": 226, "percent_change_of_axes_for_1_percent_of_volume": {"a": 0.38, "b": 0.42, "c": 0.2}}, "ground_state": {"method": "r²SCAN", "program": "dft", "energy_above_hull_meV_per_atom": 51, "magnetic_order": "none"}, "notes_on_the_results": {"notes": ["A separate calculation of its harmonic spectrum, by frozen waves, found no imaginary mode at its own wavevectors."]}, "run_times": {"this_property": ["r²SCAN relaxation in a fixed cell, 6 runs (6 atoms, 576 k-points): from 10 s (2 steps) to 12 s (4 steps) on 4 vCPUs (AMD EPYC), summing to 64 s.", "r²SCAN DFPT Γ-point phonons with their ground state, 3 runs (6 atoms, 216 k-points): 9 to 11 s each on 16 vCPUs (AMD EPYC), summing to 31 s.", "Together these used 13 vCPU-minutes."]}}